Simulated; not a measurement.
{"formula": "Zr2MoGa", "space_group": "P4/mmm", "property": "electric field gradients and quadrupole couplings", "method": {"name": "r²SCAN", "program": "dft", "known_error": "In our tests on 74 crystals, 83 quadrupole couplings of various elements lay typically 10% from the measured ones, and within 25% four times in five, though small ones can be far off."}, "notes": ["The gradients are for atoms at rest. Vzz is the tensor's principal value of largest size. A coupling is the size of eQVzz/h, for the isotope's tabulated quadrupole moment Q (Stone, IAEA, INDC(NDS)-0833, 2021)."], "caution": "Some of these results are doubtful; see the notes after them.", "structure": {"cell": {"a": 3.44, "c": 6.343}, "sites": [["Zr", "2g", 0, 0, 0.2426], ["Mo", "1c", 0.5, 0.5, 0], ["Ga", "1d", 0.5, 0.5, 0.5]], "relaxed_in": "r²SCAN", "starting_structure": "a calculated one from the Alexandria database"}, "values": {"sites": {"Zr": {"Vzz_1e21_V_per_m2": 2.3, "asymmetry": 0.0, "isotope": "91Zr", "quadrupole_coupling_size_MHz": 9.8, "highest_NQR_line_MHz": 2.94}, "Mo": {"Vzz_1e21_V_per_m2": 7.16, "asymmetry": 0.0, "isotope": "95Mo", "quadrupole_coupling_size_MHz": 3.81, "highest_NQR_line_MHz": 1.14}, "Ga": {"Vzz_1e21_V_per_m2": -3.27, "asymmetry": 0.0, "Vzz_axis": "along c (towards a neighbouring Mo)", "isotope": "69Ga", "quadrupole_coupling_size_MHz": 13.5, "highest_NQR_line_MHz": 6.76}}}, "ground_state": {"method": "r²SCAN", "program": "dft", "energy_above_hull_meV_per_atom": 68, "magnetic_order": "none"}, "notes_on_the_results": {"notes": ["By Löwdin's projections, Ga's p orbital along the axis of Vzz holds 0.91 electrons, and the two across it 0.81 each on average. These counts move charge from anions to cations, so they compare only between sites with like neighbours, and to about 0.03 electron. In our tests an imbalance of under 0.2 electron followed the gradient poorly.", "At Zr and Mo, a coarser mesh of k-points may change the gradient by up to a quarter, or by 0.04 × 10²¹ V/m² where it is small."]}, "run_times": {"this_property": ["r²SCAN single point with electric field gradients (4 atoms, 13,312 k-points): 11 s on 16 vCPUs (AMD EPYC).", "r²SCAN single point with electric field gradients (4 atoms, 5,202 k-points): 20 s on 4 vCPUs (AMD EPYC).", "r²SCAN single point (4 atoms, 2,744 k-points): 21 s on 4 vCPUs (AMD EPYC).", "Together these used 5.7 vCPU-minutes."]}}